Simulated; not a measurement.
{"formula": "Cu2HgSiTe3Se", "space_group": "Cm", "property": "point defect", "of": {"defect": "Si vacancy"}, "method": {"name": "r²SCAN+rVV10 supercell at one k-point, searched from several starting structures in PBEsol, corrected for its size, and set against HSE06's band edges", "program": "VASP 6.6.1, with our DFT code for the band edges and the permittivity, and pydefect 0.10.1 for the correction", "known_error": "This sort of defect wasn't checked systematically, but donors' levels deeper than 0.1 eV were 0.4 eV from measured ones on average, and anion vacancies' 0.6 eV; formation energies were 0.5 eV off for Schottky and Frenkel pairs, nearly all in halides, and a like calculation of neutral oxygen vacancies was 0.8 eV off."}, "notes": ["The remaining notes are on the crystal's structure and ground state.", "r²SCAN+rVV10 puts Cu's and Ag's filled d levels too high, so such a compound's gap is typically 0.6 to 1.1 eV too narrow, and can close.", "With spin–orbit coupling a gap in r²SCAN+rVV10 is usually too narrow, so it needn't be nearer the real one than the gap without."], "caution": "Some of these results are doubtful; see the notes after them.", "values": {"host_band_gap_eV": 0.7, "stable_charges": [2, 0, -3], "further_charges_may_be_stable": true, "transition_levels": [{"charges": "+2/0", "above_valence_band_eV": 0.06, "below_conduction_band_eV": 0.65}, {"charges": "0/-3", "above_valence_band_eV": 0.66, "below_conduction_band_eV": 0.05}], "formation_energy_with_fermi_level_at_valence_band_top_eV": {"+2": 1.74, "+1": 2.29, "0": 1.85, "-1": 2.65, "-3": 3.81}, "formation_energy_with_fermi_level_in_mid_gap_eV": 1.85, "growth_for_these_energies": {"favours_the_defect": "most", "chemical_potentials_from_elements_at_0_K_eV": {"Si": -0.29}, "in_equilibrium_with": ["the phases into which the crystal would decompose, in its place", "solid Cu₄Si from our own calculations", "solid Cu₇Te₄ from OQMD", "solid Cu₃SiTe₄ from Alexandria"]}, "unpaired_electrons": {"+2": 0, "0": 0, "-3": 1}}, "structure": {"cell": {"a": 8.51, "b": 8.543, "c": 7.121, "beta": 126.05}, "sites": [["Cu", "4b", 0, 0.2365, 0], ["Hg", "2a", 0.5011, 0, 0.4891], ["Si", "2a", 0.0069, 0, 0.4757], ["Te", "2a", 0.6368, 0, 0.2091], ["Te", "4b", 0.1328, 0.2275, 0.7585], ["Se", "2a", 0.0989, 0, 0.2275]], "relaxed_in": "r²SCAN+rVV10", "starting_structure": "a calculated one from the Open Quantum Materials Database"}, "ground_state": {"method": "r²SCAN+rVV10", "program": "our DFT code", "energy_above_hull_meV_per_atom": 23, "magnetic_order": "none"}, "notes_on_the_results": {"notes": ["Charges from +2 to −4 were calculated, in a supercell of 48 atoms whose images lie 11.1 Å apart. There, at one mean-value k-point, away from Γ, VASP relaxed 40 defect structures with PBEsol, and then, with r²SCAN+rVV10, the best at each charge that the defect held. A relaxation stops, often at its first step in the second functional, once it is predicted to gain under 4 meV more in the first or 8 meV in the second, and that gain is counted. One that runs out of steps may have up to 50 meV left. The size correction (after Kumagai and Oba) uses a static permittivity of 12.6 to 16.6 by axis, from our DFT code's perturbation theory with r²SCAN. That functional gives this crystal a direct gap of only 0.27 eV, so the permittivity is a rough one, from a coarse k-mesh that avoids the points of high symmetry.", "Aligned by the mean electrostatic potential, HSE06's valence-band top lies 0.43 eV below r²SCAN+rVV10's, and its conduction-band bottom 0.14 eV above r²SCAN+rVV10's, whose gap is 0.14 eV with the supercell's settings. Spin–orbit coupling is left out, and may narrow that gap by up to a few tenths of an eV. Unless it is said below, a deep level stays put while those edges move, so its depth changes by that edge's shift.", "The level (+2/0) takes more than one electron at once (negative U), and there the charge +1 lies 0.50 eV higher. The level (0/−3) takes more than one electron at once (negative U), and there the charge −1 lies 0.15 eV higher and −2 lies 0.04 eV higher. At a charge of −3 the hole has a wide orbital made of the band's own states, so that hole's energy is counted from the valence-band top, and moves with it from r²SCAN to HSE06.", "At a charge of −3, with one unpaired electron and 41% of the atoms' spin on two Te and two Cu, its nearest Se (at first 2.32 Å away) moves about 0.2 Å inwards, and its 3 nearest Te (at first 2.54 Å away) move about 0.2 Å inwards. At a charge of 0, one Te atom nearby moves 2.4 Å, into the empty site, and then has 1 Se at 2.67 Å and 2 Te at 2.85 to 2.90 Å. At a charge of +2, one Te atom nearby moves 2.3 Å, into the empty site, and then has 1 Se at 2.61 Å and 2 Te at 2.84 Å.", "These energies put the crystal 23 meV per atom above its competing phases of other formulas, which is within the functional's error, so it is taken as level with them, which narrows the chemical potentials' range or fixes them.", "At a charge of −2 or above, the vacancy's holes can bond the anions around it in many ways. So further starting structures brought those anions together, or moved one towards the empty site. The most promising new structures, if any, were also relaxed in r²SCAN+rVV10, and count where it finds them clearly lower. A still lower one isn't ruled out. That near the valence-band top, and at so high a charge, (+2/0) may not lie in the gap at all, given the error of the correction for the cell's size. That near the conduction-band bottom, and at so high a charge, (0/−3) may not lie in the gap at all, given the error of the correction for the cell's size.", "The closed shell at a charge of −4 didn't come out stable, but may be, since in r²SCAN the size correction and the valence-band top's move to HSE06's come to over two thirds of its level's height.", "These numbers aren't settled, and are only for information. With the Fermi level at the valence-band top, the formation energy came out at 3.20 eV at a charge of −2.", "With the Fermi level at the valence-band top, the formation energy is 4.63 eV at a charge of −4. By these runs that charge is never stable, and in a larger cell the defect may not keep it.", "The size correction reaches 1.6 eV, so the energy at a charge of −3 is less sure. The level (+2/0) lies inside r²SCAN's own valence band, and would leave the gap if it moved with that edge to HSE06's. At a charge of 0 and +2 it has in effect become Te on Si's site beside a vacancy of Te. No barrier to that change was calculated, so a plain vacancy may persist, with other levels. Only the nearest neighbours are listed, so longer bonds may be left out."]}, "run_times": {"this_property": ["Our DFT code, r²SCAN single point, 2 runs (8 atoms): 12 s (48 k-points) and 28 s (200 k-points) on 4 vCPUs (AMD EPYC).", "Our DFT code, r²SCAN single point with band energies (8 atoms, 5×5×5 k-mesh, bands at 172 k-points): 15 s on 16 vCPUs (AMD EPYC).", "Our DFT code, r²SCAN single point with band energies, 3 runs (8 atoms): from 11 s (100 k-points, bands at 4 k-points) to 20 s (5×5×5 k-mesh, bands at 5 k-points) on 4 vCPUs, summing to 51 s.", "Our DFT code, HSE06 single point with band energies, 2 runs (8 atoms, 75 k-points): 2.1 min (bands at 2 k-points) and 2.1 min (bands at 5 k-points) on 16 vCPUs (AMD EPYC).", "Our DFT code, HSE06 single point (8 atoms, 75 k-points): 81 s on 16 vCPUs (AMD EPYC).", "Our DFT code, r²SCAN DFPT permittivity and Born charges with their ground state (8 atoms, 45 k-points): 13 min on 4 vCPUs (Intel Xeon 6975P-C).", "Our DFT code, r²SCAN DFPT Γ-point phonons with their ground state (8 atoms, 45 k-points): 39 min on 4 vCPUs (AMD EPYC 9R45).", "pydefect, finite-size charge corrections, 35 runs: 2 to 3 s each on 4 vCPUs (AMD EPYC), summing to 94 s.", "Its runs, timed or not, include those on the perfect crystal, and any on an element, but not those behind its hull of competing phases."]}}